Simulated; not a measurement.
{"formula": "VPd12Sn3", "space_group": "P4/mmm", "property": "altermagnetism and spin splitting", "method": {"name": "r²SCAN", "program": "dft", "known_error": "Its classing of a given order agreed with a second analysis for all 137 antiferromagnets in our tests, so it is as sure as the calculated order and structure."}, "notes": ["In the calculated order, spins are opposed in all of the V–V pairs at 3.97 Å and in none at 5.62 Å. The real crystal's pattern can be another.", "The values leave out spin–orbit coupling.", "The remaining notes are on the crystal's structure and ground state.", "r²SCAN can give a metal moments that are too large, or that the real one lacks, and can choose the wrong order."], "values": {"is_altermagnet": false, "largest_spin_moment_within_a_sphere_μB": 1.69}, "structure": {"cell": {"a": 3.974, "c": 15.864}, "sites": [["V", "1a", 0, 0, 0], ["Pd", "1c", 0.5, 0.5, 0], ["Pd", "1d", 0.5, 0.5, 0.5], ["Pd", "2h", 0.5, 0.5, 0.2459], ["Pd", "4i", 0, 0.5, 0.1184], ["Pd", "4i", 0, 0.5, 0.3729], ["Sn", "1b", 0, 0, 0.5], ["Sn", "2g", 0, 0, 0.2465]], "relaxed_in": "r²SCAN", "starting_structure": "a calculated one from the Alexandria database"}, "ground_state": {"method": "r²SCAN", "program": "dft", "energy_above_hull_meV_per_atom": 2, "magnetic_order": "antiferromagnetic"}, "notes_on_the_results": {"notes": ["It isn't an altermagnet, since a translation takes one spin's atoms to the other's, which makes the two spins' bands the same at every k-point. None of the orders that were searched is one."]}}